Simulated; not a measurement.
{"formula": "Cs3TlZn2Br8", "space_group": "P-3m1", "property": "refractive index and optical absorption", "method": {"name": "r²SCAN+rVV10 by independent particles, moved to HSE06's gap, without excitons, local fields, phonons or spin–orbit coupling", "program": "dft", "known_error": "In our tests on 54 crystals with direct gaps over 1.2 eV, it missed the refractive index measured below the gap by 3% on average, while Abbe numbers were about a quarter too high, and absorption near the edge was often only half the measured."}, "notes": ["The onsets share the error of HSE06's gap. In our tests on ten halides of Tl or Pb, HSE06 without spin–orbit coupling missed the measured gap by 0.3 eV on average, either way.", "In our tests on five halides of Tl or Pb, HSE06's gap with the coupling was 0.4 to 1.0 eV narrower than the measured one.", "The remaining notes are on the crystal's structure and ground state.", "Without spin–orbit coupling, the gap in r²SCAN+rVV10 of a halide of Tl or Pb is typically about 10% too narrow.", "With spin–orbit coupling a gap in r²SCAN+rVV10 is usually too narrow, so it needn't be nearer the real one than the gap without."], "caution": "Some of these results are doubtful; see the notes after them.", "structure": {"cell": {"a": 7.791, "c": 10.099}, "sites": [["Cs", "1a", 0, 0, 0], ["Cs", "2d", "1/3", "2/3", 0.3831], ["Tl", "1b", 0, 0, 0.5], ["Zn", "2d", "1/3", "2/3", 0.8098], ["Br", "2d", "1/3", "2/3", 0.0408], ["Br", "6i", 0.1714, 0.8286, 0.7069]], "relaxed_in": "r²SCAN+rVV10", "starting_structure": "a calculated one from the Alexandria database"}, "values": {"refractive_index_at_long_wavelengths": 1.81, "electronic_permittivity": 3.26, "refractive_index_at_589_nm": 1.86, "refractive_index_at_589_nm_by_polarisation": {"across c": 1.83, "along c": 1.9}, "birefringence_at_long_wavelengths": 0.06, "birefringence_at_589_nm": 0.066, "abbe_number": 23, "onset_of_direct_absorption_at_1_per_μm_eV": 4.58, "onset_above_band_gap_eV": 0.47, "onset_of_direct_absorption_at_10_per_μm_eV": 4.61, "direct_absorption_at_589_nm_per_μm": 0, "efficiency_of_an_ideal_solar_cell_0.5_μm_thick_by_direct_absorption_percent": 0.0}, "ground_state": {"method": "r²SCAN+rVV10", "program": "dft", "energy_above_hull_meV_per_atom": 49, "magnetic_order": "none"}, "notes_on_the_results": {"notes": ["Every transition is moved up by 0.52 eV, which makes the least direct gap 4.58 eV, as in HSE06. The band gap in HSE06 is 4.11 eV, and without phonons nothing is absorbed between the two.", "The transition across r²SCAN+rVV10's least direct gap, at M, is allowed: its Kane energy 2|p|²/m is 1.82 eV, as a mean over polarisations (2.2 across c and 0.97 along c).", "Up to 12 eV, the mean ε₂, smoothed by 0.1 eV, has peaks of 2.6 at 4.8 eV, 3.2 at 5.8 eV, 2.8 at 7.3 eV and 4.4 at 8.0 eV.", "Spin–orbit coupling, which is left out, narrows the least direct gap by 0.25 eV, and may move the onsets by as much."]}, "run_times": {"this_property": ["HSE06 single point with band energies (14 atoms, 18 k-points, bands at 2 k-points): 34 s on 16 vCPUs (Intel Xeon).", "r²SCAN+rVV10 single point with independent-particle optics (14 atoms, 36 k-points, 150 bands, k·p interpolation between the k-points): 80 s on 4 vCPUs (Intel Xeon).", "r²SCAN+rVV10 single point with independent-particle optics (14 atoms, 36 k-points, 1 k-point for the optics, 42 empty bands): 53 s on 4 vCPUs (Intel Xeon).", "Together these used 18 vCPU-minutes."]}}